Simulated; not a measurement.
{"formula": "V5Fe6Al", "space_group": "Immm", "property": "plasma frequency and Fermi velocity", "method": {"name": "r²SCAN", "program": "The DFT code and BoltzTraP2 26.3.1", "known_error": "In our tests on 28 metals, its plasma frequencies missed the measured ones by 13% in the median and were mostly too high, most of all in the magnets Fe and FeSn, at 1.7 and 2.6 times the measured."}, "notes": ["BoltzTraP2 interpolated the bands from 4232 irreducible k-points. The sums over the Fermi surface are at 300 K, without spin–orbit coupling. The plasma frequency is Drude's, unscreened. All electrons are taken to have one mean free path λ, which isn't calculated. Correlations that make electrons heavier are left out.", "These are the figures of the magnetic order that is given, and can change much with that order.", "The remaining notes are on the crystal's structure and ground state.", "r²SCAN puts the magnetic metals Cr, Fe and Co too low in energy beside many of their compounds, so one that has been made can seem unstable, most of all where that element is among its competing phases.", "r²SCAN can give a metal moments that are too large, or that the real one lacks, and can choose the wrong order."], "structure": {"cell": {"a": 4.149, "b": 5.857, "c": 12.375}, "sites": [["V", "2a", 0, 0, 0], ["V", "4i", 0, 0, 0.3372], ["V", "4j", 0.5, 0, 0.1676], ["Fe", "4h", 0, 0.2596, 0.5], ["Fe", "8l", 0, 0.2452, 0.1704], ["Al", "2d", 0.5, 0, 0.5]], "relaxed_in": "r²SCAN", "starting_structure": "a calculated one from the Alexandria database"}, "values": {"plasma_frequency_eV": 3.34, "rms_fermi_velocity_1e5_m_per_s": 2.39, "resistivity_times_mean_free_path_1e-16_ohm_m2": 12.4, "lowest_plasma_frequency_eV": 2.84, "highest_plasma_frequency_eV": 3.76, "resistivity_times_mean_free_path_along_best_axis_1e-16_ohm_m2": 10.6, "resistivity_times_mean_free_path_along_worst_axis_1e-16_ohm_m2": 16.5, "spin_polarisation_of_current_percent": 36}, "ground_state": {"method": "r²SCAN", "program": "dft", "energy_above_hull_meV_per_atom": 71, "magnetic_order": "ferrimagnetic"}, "notes_on_the_results": {"notes": ["The plasma frequency is 3.76 eV along b, 3.37 along a and 2.84 along c, with a root mean square of 3.34.", "The resistivity times λ is 10.6 × 10⁻¹⁶ Ω m² along b, 11.4 along a and 16.5 along c, with a harmonic mean of 12.4.", "The mean plasma frequency is 2.76 eV for the majority spin and 1.89 eV for the minority spin, which add in squares. In these sums the two spins have 0.37 and 0.56 states per eV and atom, with root-mean-square velocities of 3.13 and 1.74 × 10⁵ m/s. With one relaxation time, the current's spin polarisation is 36%, in favour of the majority spin."]}, "run_times": {"this_property": ["r²SCAN single point with band energies, 22 runs (12 atoms, 576 k-points, spin-polarised): from 27 s (bands at 249 k-points) to 52 s (bands at 289 k-points) on 16 vCPUs (AMD EPYC), summing to 14 min.", "BoltzTraP2, band interpolation and Boltzmann transport, 4 runs (12 atoms, 18 bands): from 7 s (93 irreducible k-points) to 25 s (1,634 irreducible k-points) on 4 vCPUs (AMD EPYC), summing to 51 s.", "BoltzTraP2, band interpolation and Boltzmann transport (12 atoms, 18 bands, 4,232 irreducible k-points): 72 s on 32 vCPUs (AMD EPYC).", "Together these used 4.3 vCPU-hours."]}}